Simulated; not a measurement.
{"formula": "Ti4N5", "space_group": "I4/m", "property": "surface energy and work function", "of": {"face": "(0 0 1)", "termination": "Ti4N5, with Ti4N5 at 2.07 Å beneath it as cut"}, "method": {"name": "r²SCAN on a slab", "program": "dft", "known_error": "In our r²SCAN tests, work functions were 0.2 eV too low on average and up to 0.7 (37 faces of 16 crystals), and five elements' mean surface energies within 21% of measurement; compounds' are untested."}, "notes": ["The surface stress is rough: in our test on one face of a metal, it went from 0.8 to 1.9 N/m with the mesh and the thickness.", "The cut breaks 27.1 Ti–Ti (2.89 to 3.03 Å) and 18.1 Ti–N (2.07 Å) bonds per nm², for the two new faces together.", "The slab is bare and stoichiometric. A learned potential (PET-OMat) chose its cut and starting positions, from which r²SCAN relaxed it. A reconstruction may have been missed, and no other thickness was tried."], "values": {"surface_energy_J_per_m2": 1.28, "work_function_eV": 3.85, "tensile_surface_stress_averaged_over_directions_N_per_m": 2.8, "outer_atoms_move_out_from_slab_middle_A": {"Ti": -0.11, "N": {"least": -0.04, "greatest": 0.19}}}, "structure": {"cell": {"a": 6.655, "c": 4.133}, "sites": [["Ti", "8h", 0.1035, 0.2893, 0], ["N", "2a", 0, 0, 0], ["N", "8h", 0.1857, 0.6088, 0]], "relaxed_in": "r²SCAN", "starting_structure": "a calculated one from the Alexandria database", "slab": {"atoms": 45, "thickness_A": 10.3, "surface_cell": {"a": 6.65, "b": 6.65, "gamma": 90.0}}}, "ground_state": {"method": "r²SCAN", "program": "dft", "energy_above_hull_meV_per_atom": 43, "magnetic_order": "none"}, "run_times": {"this_property": ["The learned potential PET-OMat, first guess at the structure, which DFT may not use (9 atoms): 9 s on 4 vCPUs (Intel Xeon).", "The learned potential PET-OMat, screening and relaxations of candidate slabs, 3 runs (at most 112 atoms): from 35 s (1 face) to 3.2 min (14 faces) on 16 vCPUs (AMD EPYC), summing to 4.8 min.", "r²SCAN relaxation in a fixed cell (45 atoms, 36 k-points, cell with vacuum, 5 steps): 61 s on 4 vCPUs (AMD EPYC 9R45).", "r²SCAN single point, 2 runs: 18 s (45 atoms, 81 k-points, cell with vacuum) and 53 s (9 atoms, 2,592 k-points) on 16 vCPUs.", "r²SCAN relaxation in a fixed cell, 3 runs (cell with vacuum): from 31 s (27 atoms, 64 k-points, 5 steps) to 63 s (54 atoms, 40 k-points, 6 steps) on 16 vCPUs (AMD EPYC), summing to 2.2 min.", "r²SCAN single point, 6 runs: from 14 s (9 atoms, 14×14×14 k-mesh) to 62 s (54 atoms, 77 k-points, cell with vacuum) on 16 vCPUs, summing to 3.8 min.", "Together these used 3.3 vCPU-hours.", "These runs were for 4 cuts of its faces together."]}}